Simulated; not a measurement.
{"formula": "Ga2AsP", "space_group": "I-42d", "property": "point defect", "of": {"defect": "As vacancy"}, "method": {"name": "HSE06 supercell at one k-point, with the atoms held where r²SCAN left them after a search in PBEsol, and corrected for its size", "program": "VASP 6.6.1, with our DFT code for the band gap and the permittivities, and pydefect 0.10.1 for the correction", "known_error": "Seven anion vacancies' levels were 0.5 eV from measured ones on average."}, "notes": ["Charges from +3 to −3 were calculated, in a supercell of 48 atoms whose images lie 10.4 Å apart. There, at one mean-value k-point, away from Γ, VASP relaxed 19 defect structures with PBEsol, and then, with r²SCAN, the best at each charge that the defect held. A relaxation stops, often at its first step in the second functional, once it is predicted to gain under 4 meV more in the first or 8 meV in the second, and that gain is counted. One that runs out of steps may have up to 50 meV left. The size correction (after Kumagai and Oba) uses a static permittivity of 12.3 to 12.4 by axis.", "The remaining notes are on the crystal's structure and ground state.", "The gap in r²SCAN is typically 20 to 30% too narrow, by our tests."], "caution": "Some of these results are doubtful; see the notes after them.", "structure": {"cell": {"a": 5.558, "c": 11.104}, "sites": [["Ga", "8d", 0.2621, 0.25, 0.125], ["As", "4a", 0, 0, 0], ["P", "4b", 0, 0, 0.5]], "relaxed_in": "r²SCAN", "starting_structure": "a calculated one from the Alexandria database"}, "values": {"host_band_gap_eV": 2.05, "stable_charges": [3, 1, -1, -2, -3], "further_charges_may_be_stable": true, "transition_levels": [{"charges": "+3/+1", "above_valence_band_eV": 0.14, "below_conduction_band_eV": 1.91}, {"charges": "+1/-1", "above_valence_band_eV": 1.05, "below_conduction_band_eV": 1.0}, {"charges": "-1/-2", "above_valence_band_eV": 1.83, "below_conduction_band_eV": 0.22}, {"charges": "-2/-3", "above_valence_band_eV": 1.94, "below_conduction_band_eV": 0.11}]}, "ground_state": {"method": "r²SCAN", "program": "our DFT code", "energy_above_hull_meV_per_atom": 3, "magnetic_order": "none"}, "notes_on_the_results": {"notes": ["VASP then ran HSE06 on seven of the defect's structures and on the perfect cell, with the atoms held. Those are the states that were stable in r²SCAN or might become so, and the hybrid hasn't tested any other charge. The valence-band top is the perfect cell's highest level, moved by r²SCAN's step from its k-point to the true top, and the gap of 2.1 eV is HSE06's by our DFT code.", "As the Fermi level rises through the gap, the defect's charge goes from +3 to +1, then −1, then −2, then −3. (+3/+1) lies 0.14 eV above the valence-band top and 1.91 eV below the conduction-band bottom. It takes more than one electron at once, but there the charge +2 lies 0.10 eV higher, so near that a negative U isn't shown. (+1/−1) lies 1.05 eV above the valence-band top and 1.00 eV below the conduction-band bottom. It takes more than one electron at once (negative U), and there the charge 0 lies 0.13 eV higher. (−1/−2) lies 1.83 eV above the valence-band top and 0.22 eV below the conduction-band bottom. (−2/−3) lies 1.94 eV above the valence-band top and 0.11 eV below the conduction-band bottom.", "Counting from the valence-band top, the study from r²SCAN's energies, in the same gap, has (+3/+1) at 0.02 eV; (+1/−1) at 0.94 eV; (−1/−2) at 1.66 eV; (−2/−3) at 1.85 eV.", "At a charge of +3, its 4 nearest Ga (at first 2.45 Å away) move about 0.5 Å outwards. At a charge of +1, its 4 nearest Ga (at first 2.45 Å away) move by up to 0.4 Å outwards and 0.5 Å inwards. At a charge of −1, its 4 nearest Ga (at first 2.45 Å away) move about 0.4 Å inwards. At a charge of −2, with one unpaired electron, its 4 nearest Ga (at first 2.45 Å away) move by 0.4 to 0.6 Å inwards. At a charge of −3, its 4 nearest Ga (at first 2.45 Å away) move about 0.55 Å inwards.", "That near the valence-band top, and at so high a charge, (+3/+1) may not lie in the gap at all, given the error of the correction for the cell's size. That near the conduction-band bottom, and at so high a charge, (−1/−2) and (−2/−3) may not lie in the gap at all, given the error of the correction for the cell's size. Not every starting structure settled in the search for a distortion that traps a hole at a charge of −1, so a lower state at a charge of 0 may have been missed.", "The charge −2 is stable by only 0.05 eV, which is within this method's error, so it may not be stable at all.", "The remaining notes are on the crystal's structure and ground state.", "An estimate puts this formula's other structure higher. It rests on a stored DFT result in our DFT code's r²SCAN+rVV10, shifted by a fit to the scale of our DFT code's r²SCAN. Only the shift depends on a structure that a learned potential relaxed."]}, "run_times": {"this_property": ["Our DFT code, r²SCAN single point (8 atoms, 75 k-points): 8 s on 4 vCPUs (Intel Xeon).", "Our DFT code, HSE06 single point with band energies (8 atoms, 75 k-points, bands at 3 k-points): 26 s on 16 vCPUs (AMD EPYC).", "Our DFT code, r²SCAN single point with band energies (8 atoms, 147 k-points, bands at 4 k-points): 10 s on 4 vCPUs (Intel Xeon).", "Our DFT code, r²SCAN DFPT Γ-point phonons, permittivity and Born charges with their ground state (8 atoms, 5×5×5 k-mesh, 8×8×8 k-mesh for the density and further k-points of its own for the field's response): 42 s on 16 vCPUs (AMD EPYC).", "pydefect, finite-size charge corrections, 28 runs: 1 to 4 s each on 4 vCPUs, summing to 58 s.", "Its runs, timed or not, include those on the perfect crystal, and the semilocal search for the defect's structures."]}}